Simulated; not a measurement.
{"formula": "Sc2RhPt3Si4", "space_group": "P-4m2", "property": "orbital make-up of the electronic states", "method": {"name": "r²SCAN, with Löwdin's projections of the states", "program": "our DFT code", "known_error": "In our tests on 61 crystals, our DFT code and VASP agreed within 0.05 eV on a centre and 1 point on a share nine times in ten, but another choice of orbitals often changes a share by 10 to 60% of itself, and typically moves a centre by 0.1 eV, or by 0.3 for an early metal's d and 0.7 for a metal's p."}, "notes": ["Our DFT code projects the states on free atoms' orbitals, made orthogonal by Löwdin's method, and our own script averages over energy, so counts and shares are approximate.", "A shell's centre is the mean energy of the middle 80% of its filled states, over all its element's atoms, and its marks are the means around their 10% and 90% points. Its count includes its share of the bonds, so a formally empty shell has one too.", "Energies are from the Fermi level, and states are counted down to −12 eV, or −17 for Sc 3d and Si 3p. A shell may have gaps between its marks, so its centre is a mean and needn't be a level. Weight in a distant band can pull a mark far out, and the centre too.", "Densities of states are of both spins, and are converged to about 5%, except beside narrow peaks and in dips. Those at the Fermi level are averaged over about 0.1 eV, so beside a steep edge they take in its tail.", "The rest of the states lies in shells that aren't named, such as most elements' outer s, or in no orbital, as between the atoms. Most metals' empty p shells aren't projected on, so their neighbours' counts and shares take in part of that weight.", "The d shell of Sc is wide enough to take in part of the neighbours' states, so its weight in the filled states and at the Fermi level can be too high.", "These states are calculated without spin–orbit coupling, which would split Pt 5d."], "structure": {"cell": {"a": 3.94, "c": 10.295}, "sites": [["Sc", "2g", 0, 0.5, 0.2392], ["Rh", "1a", 0, 0, 0], ["Pt", "1b", 0.5, 0.5, 0], ["Pt", "2g", 0, 0.5, 0.6359], ["Si", "1c", 0.5, 0.5, 0.5], ["Si", "1d", 0, 0, 0.5], ["Si", "2g", 0, 0.5, 0.8635]], "relaxed_in": "r²SCAN", "starting_structure": "a calculated one from the Alexandria database"}, "values": {"filled_shells": {"Sc 3d": {"electrons_per_atom": 1.8, "centre_eV": -2.25, "lower_mark_eV": -6.8, "upper_mark_eV": -0.2}, "Rh 4d": {"electrons_per_atom": 8.4, "centre_eV": -3.46, "lower_mark_eV": -6.2, "upper_mark_eV": -1.7}, "Pt 5d": {"electrons_per_atom": 8.9, "centre_eV": -4.94, "lower_mark_eV": -7.0, "upper_mark_eV": -2.5}, "Si 3p": {"electrons_per_atom": 2.9, "centre_eV": -4.52, "lower_mark_eV": -8.0, "upper_mark_eV": -1.0}}, "states_at_the_fermi_level_per_eV_per_atom": 0.39, "mean_states_per_eV_per_atom_in_ranges_from_the_fermi_level": {"−1.5 to 0 eV": 0.43, "−0.3 to 0 eV": 0.39, "0 to 0.3 eV": 0.45, "0 to 1.5 eV": 0.46}, "shares_at_the_fermi_level_percent": {"Sc 3d": 40, "Si 3p": 25, "Pt 5d": 13, "Rh 4d": 9, "the rest": 13}, "states_at_the_fermi_level_per_eV_per_atom_of_its_element": {"Sc 3d": 0.78, "Rh 4d": 0.36, "Pt 5d": 0.17, "Si 3p": 0.25}}, "ground_state": {"method": "r²SCAN", "program": "our DFT code", "energy_above_hull_meV_per_atom": 34, "magnetic_order": "none"}, "notes_on_the_results": {"notes": ["Within 1.5 eV of the Fermi level the density of states, per eV and atom and averaged over about 0.1 eV, is highest (0.77) at +1.25 eV. It stays above half of that from +0.58 to +1.43 eV. Within 1.5 eV of the Fermi level it is lowest (0.29) at the upper end of that range."]}, "run_times": {"this_property": ["Our DFT code, r²SCAN single point with density of states (10 atoms, 324 k-points, 2,023-point k-mesh for the density of states): 24 s on 16 vCPUs (AMD EPYC)."]}}